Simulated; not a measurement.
{"formula": "Li6AtBr5", "space_group": "C2/m", "property": "relaxed structure and formation energy", "method": {"name": "r²SCAN", "program": "our DFT code", "known_error": "On oxides and halides in our tests, it missed measured formation enthalpies by 0.07 eV per atom and volumes by 1% on average."}, "notes": ["A learned potential took the relaxation's first steps, and DFT finished it. No distortion of lower symmetry was looked for, except any that an order of spins or orbitals brings, so the crystal may be unstable against one.", "The values with spin–orbit coupling rest on a further run, with no atom moved. All the others leave it out. In our tests on six compounds, our DFT code and VASP differed by 0.01 eV per atom on average in the coupling's effect on the formation energy.", "The hull is built from a list of measured and predicted phases of these elements, in the same method. Most of those were relaxed by a learned potential and then loosely by DFT, which in a few left the potential's cell as it was.", "A label such as Li1 counts that element's sites, in the structure's order.", "The formation energy is relative to bcc Li, solid At₂ (a calculated form, as the solid has never been made) and solid Br₂.", "Our list of phases has no other structure of this formula, so none was compared.", "Nearly all the compounds of At from which the hull is built are copies of like elements' compounds, so a missing competing phase is likelier than usual.", "Spin–orbit coupling, left out unless a result names it, is strong in At. In our r²SCAN tests it raised four astatides' formation energies by 0.2 eV per At atom, lowered KAtF₄'s by as much, and narrowed the astatides' gaps by up to 0.9 eV.", "Astatine has no stable isotope, so this crystal is radioactive.", "The gap in r²SCAN is typically 20 to 30% too narrow, by our tests.", "With spin–orbit coupling a gap in r²SCAN is usually too narrow, so it needn't be nearer the real one than the gap without."], "structure": {"cell": {"a": 6.895, "b": 11.964, "c": 6.874, "beta": 109.33}, "sites": [["Li", "4i", 0.2732, 0, 0.7443], ["Li", "8j", 0.2368, 0.3219, 0.743], ["At", "2a", 0, 0, 0], ["Br", "2d", 0, 0.5, 0.5], ["Br", "4g", 0, 0.334, 0], ["Br", "4h", 0, 0.1698, 0.5]], "relaxed_in": "r²SCAN", "before_relaxation": {"source": "a guess, made by putting other elements into another crystal's structure, with its cell estimated from like compounds, by learned potentials and a fit to DFT's volumes", "space_group": "C2/m", "cell": {"a": 6.842, "b": 11.883, "c": 6.839, "beta": 109.47}, "sites": [["Li", "4i", 0.2747, 0, 0.7417], ["Li", "8j", 0.2339, 0.3198, 0.7428], ["At", "2a", 0, 0, 0], ["Br", "2d", 0, 0.5, 0.5], ["Br", "4g", 0, 0.3338, 0], ["Br", "4h", 0, 0.1663, 0.5]]}}, "values": {"formation_energy_eV_per_atom": -1.618, "energy_above_hull_meV_per_atom": 29, "band_gap_eV": 4.71, "gap_is_direct": false, "least_direct_gap_eV": 4.82, "density_g_per_cm3": 4.04, "volume_Å3_per_atom": 22.29, "magnetic_order": "none", "formation_energy_with_spin_orbit_eV_per_atom": -1.594, "band_gap_with_spin_orbit_eV": 4.25, "least_direct_gap_with_spin_orbit_eV": 4.27, "dimensions_of_bonding": 3, "is_polar": false, "nearest_neighbours_Å": {"Li–Br": 2.64, "Li–At": 2.97}, "neighbours": {"Li1": "5 Br (1 at 2.65, 2 at 2.77 and 2 at 2.90 Å) and 1 At at 2.97 Å [LiBr₅At octahedron, angles 86 to 94°]", "Li2": "5 Br at 2.64 to 2.86 Å and 1 At at 2.97 Å [LiBr₅At octahedron, angles 86 to 94°]", "At": "6 Li at 2.97 Å", "Br1": "6 Li (2 at 2.65 and 4 at 2.86 Å)", "Br2": "6 Li (2 at 2.77, 2 at 2.78 and 2 at 2.79 Å)", "Br3": "6 Li (2 at 2.64, 2 at 2.85 and 2 at 2.90 Å)"}, "shortest_distances_of_other_pairs_Å": {"Li–Li": 3.81}, "lowest_mixture_of_other_formulas": [{"formula": "LiBr", "space_group": "P6_3mc", "share_of_atoms": 0.833, "formation_energy_eV_per_atom": -1.743, "structure_is_from": "the Materials Project"}, {"formula": "LiAt", "space_group": "P6_3mc", "share_of_atoms": 0.167, "formation_energy_eV_per_atom": -1.168, "structure_is_by_analogy": true}], "energy_above_that_mixture_meV_per_atom": 29}, "notes_on_the_results": {"notes": ["Through its 5 Br, each Li shares edges with 8 Li, and corners with 9 Li (Li–Br–Li 96 to 180°). That count leaves out At.", "The LiBr in the mixture lies 7 meV per atom below its usual form, which is in space group Fm-3m (COD 9008664).", "The relaxed crystal is itself among the listed phases, one built by analogy with a form of Li₆IBr₅.", "No moments survive from a start with parallel spins.", "The band gap is indirect, from the zone-boundary point k = (0, 1, 0) to Γ. The least direct gap lies at Γ. Here k is in the reciprocal axes of the conventional cell."]}, "run_times": {"relaxation_and_ground_state": ["The learned potential PET-MAD, first guess at the structure, which DFT may not use (12 atoms): 11 s on 4 vCPUs (Intel Xeon).", "Our DFT code, r²SCAN single point, 3 runs (12 atoms): from 7 s (3×3×3 k-mesh) to 27 s (36 k-points, spin-polarised) on 4 vCPUs, summing to 44 s.", "Our DFT code, r²SCAN relaxation (12 atoms, 36 k-points, 6 steps): 48 s on 4 vCPUs (Intel Xeon).", "Our DFT code, r²SCAN single point with band energies (12 atoms, 36 k-points, bands at 68 k-points): 3 s on 16 vCPUs (AMD EPYC).", "Our DFT code, r²SCAN single point with band energies (12 atoms, 36 k-points, bands at 10 k-points): 10 s on 4 vCPUs (Intel Xeon).", "Our DFT code, r²SCAN+SOC single point with band energies, 2 runs (12 atoms, 3×3×3 k-mesh): 19 s (bands at 9 k-points) and 62 s (with a search for the band edges over many further k-points) on 16 vCPUs.", "Together these used 30 vCPU-minutes."]}}